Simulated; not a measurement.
{"formula": "Gd3Y5O12", "space_group": "P1", "property": "magnetic ground state among collinear orders", "method": {"name": "r²SCAN", "program": "dft", "known_error": "On compounds whose moments are Gd's in our tests, it told rightly whether a magnet has a net moment or is an antiferromagnet in 74 of 88, and gave a net moment to 14 of the 68 antiferromagnets. Its competing phases and elements may have used one too. Put on one zero, their energies agreed within 0.13 meV per atom in nine of ten, but about one magnetic run in fifty ended in another state."}, "notes": ["The moments are spins alone, and a site's is that within a sphere whose radius is about 0.4 of its atom's shortest bond.", "A label such as Gd1 counts that element's sites, in the structure's order.", "The gap in r²SCAN is typically 20 to 30% too narrow, by our tests."], "caution": "Some of these results are doubtful; see the notes after them.", "values": {"magnetic_order": "ferrimagnetic", "kind_of_order_is_decided_in_this_method": false, "net_moment_μB_per_formula_unit": 7.0, "magnetisation_T": 0.27, "site_moments_μB": {"Gd1": 6.85, "Gd2": -6.85, "Gd3": 6.85, "Gd4": -6.85, "Gd5": 6.85, "Gd6": 6.85}, "list_of_orders": [{"order": "spins opposed in all of the Gd1–Gd4 pairs at 3.56 Å, all of the Gd2–Gd3 pairs at 3.57 Å, all of the Gd2–Gd5 pairs at 3.58 Å, all of the Gd5–Gd6 pairs at 4.03 Å and all of the Gd1–Gd3 pairs at 4.03 Å", "energy_meV_per_magnetic_atom": -2.5}, {"order": "spins opposed in all of the Gd1–Gd4 pairs at 3.56 Å, all of the Gd2–Gd3 pairs at 3.57 Å, all of the Gd2–Gd5 pairs at 3.58 Å, all of the Gd5–Gd6 pairs at 4.03 Å and none of the Gd1–Gd3 pairs at 4.03 Å", "energy_meV_per_magnetic_atom": -2.4}, {"order": "spins opposed in all of the Gd1–Gd4 pairs at 3.56 Å, all of the Gd2–Gd3 pairs at 3.57 Å, all of the Gd2–Gd5 pairs at 3.58 Å, none of the Gd5–Gd6 pairs at 4.03 Å and all of the Gd1–Gd3 pairs at 4.03 Å", "energy_meV_per_magnetic_atom": -2.4}, {"order": "the ground state's order (spins opposed in all of the Gd1–Gd4 pairs at 3.56 Å, all of the Gd2–Gd3 pairs at 3.57 Å, all of the Gd2–Gd5 pairs at 3.58 Å, none of the Gd5–Gd6 pairs at 4.03 Å and none of the Gd1–Gd3 pairs at 4.03 Å)", "energy_meV_per_magnetic_atom": -2.3}, {"order": "parallel spins", "energy_meV_per_magnetic_atom": 0}]}, "structure": {"cell": {"a": 9.242, "b": 9.25, "c": 9.251, "alpha": 109.49, "beta": 109.4, "gamma": 109.46}, "sites": [["Gd", "1a", 0, 0, 0], ["Gd", "1a", 0.0315, 0.7498, 0.2182], ["Gd", "1a", 0.2193, 0.968, 0.6878], ["Gd", "1a", 0.2836, 0.4677, 0.2509], ["Gd", "1a", 0.5017, 0.9365, 0.4358], ["Gd", "1a", 0.7816, 0.4668, 0.7489], ["Y", "1a", 0.0005, 0.4988, 0.5008], ["Y", "1a", 0.2492, 0.219, 0.4696], ["Y", "1a", 0.2513, 0.7161, 0.967], ["Y", "1a", 0.4679, 0.6848, 0.7191], ["Y", "1a", 0.4998, 0.4355, 0.936], ["Y", "1a", 0.5346, 0.2509, 0.2185], ["Y", "1a", 0.7171, 0.9681, 0.1848], ["Y", "1a", 0.7506, 0.2182, 0.9693], ["Y", "1a", 0.7508, 0.7173, 0.4668], ["Y", "1a", 0.9677, 0.1849, 0.7171], ["O", "1a", 0.0135, 0.7483, 0.9559], ["O", "1a", 0.0193, 0.2598, 0.9973], ["O", "1a", 0.0234, 0.4458, 0.7276], ["O", "1a", 0.2085, 0.4463, 0.4598], ["O", "1a", 0.2198, 0.2313, 0.7098], ["O", "1a", 0.2404, 0.6764, 0.1947], ["O", "1a", 0.2615, 0.7568, 0.7401], ["O", "1a", 0.2848, 0.2071, 0.2322], ["O", "1a", 0.2928, 0.993, 0.4801], ["O", "1a", 0.479, 0.9878, 0.2031], ["O", "1a", 0.4826, 0.178, 0.9399], ["O", "1a", 0.4907, 0.6862, 0.9797], ["O", "1a", 0.5144, 0.4899, 0.198], ["O", "1a", 0.5178, 0.4565, 0.6966], ["O", "1a", 0.5252, 0.7288, 0.5132], ["O", "1a", 0.7109, 0.1861, 0.7007], ["O", "1a", 0.7158, 0.9476, 0.9265], ["O", "1a", 0.7397, 0.4783, 0.4969], ["O", "1a", 0.7634, 0.9573, 0.4358], ["O", "1a", 0.7785, 0.4862, 0.0097], ["O", "1a", 0.7939, 0.2497, 0.2393], ["O", "1a", 0.9784, 0.704, 0.4271], ["O", "1a", 0.9795, 0.9812, 0.2416], ["O", "1a", 0.9859, 0.9454, 0.7349]], "relaxed_in": "r²SCAN", "starting_structure": "a calculated one from the Materials Project"}, "ground_state": {"method": "r²SCAN", "program": "dft", "energy_above_hull_meV_per_atom": 1}, "notes_on_the_results": {"notes": ["By their coarse meshes of k-points, the list's energies can be several meV off.", "The magnetic order is undecided, since the lowest states are too close to rank with confidence. One of them has opposed spins and no net moment, and the values are for another. Spins are opposed in all of the Gd1–Gd4 pairs at 3.56 Å and in all of the Gd1–Gd2 pairs at 3.56 Å.", "No state is clearly lower than this one, of those found from 47 collinear starts. The list's distances and energies, per Gd, are from rougher runs with fewer k-points, on the structure relaxed from parallel spins. With the full k-points, and relaxed only where that promised a gain, this state lies 2.3 meV per Gd below parallel spins. Relaxing this order promised next to no gain, so its structure is the one to which the parallel start relaxed. The gap depends on the order: in r²SCAN and on the same k-points, another state, with opposed spins and no net moment, has a gap that is 0.06 eV wider. The list leaves out further states, from −2.2 up."]}}